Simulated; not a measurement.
{"formula": "TlAuPaTe4", "space_group": "P2_1/m", "property": "Mössbauer parameters", "of": {"nucleus": "197Au"}, "method": {"name": "r²SCAN+rVV10", "program": "dft", "known_error": "Those of linear gold(I) were 11 to 38% too small, and those of square-planar gold(III) up to 1.9 mm/s off, most of all where the measured one is near zero."}, "notes": ["Spin–orbit coupling is left out, which can move the gradients at and beside Tl, Au, Pa and Te. In our tests it moved some heavy elements' by next to nothing, and Bi's in Bi₂Se₃ by over half.", "The remaining notes are on the crystal's structure and ground state.", "Few compounds of Pa have been made, so a missing competing phase is likelier than usual.", "DFT can miss strong correlation in the 5f bands of protactinium, so the real states at the Fermi level may be quite different."], "structure": {"cell": {"a": 7.567, "b": 6.232, "c": 9.784, "beta": 111.84}, "sites": [["Tl", "2e", 0.2161, 0.25, 0.0576], ["Au", "2e", 0.7237, 0.25, 0.6881], ["Pa", "2e", 0.2781, 0.25, 0.5646], ["Te", "2e", 0.5578, 0.25, 0.8821], ["Te", "2e", 0.5572, 0.25, 0.3912], ["Te", "4f", 0.0369, 0.508, 0.7087]], "relaxed_in": "r²SCAN+rVV10", "starting_structure": "a calculated one from the Alexandria database"}, "values": {"sites": {"Au": {"isomer_shift_mm_per_s": null, "quadrupole_splitting_mm_per_s": -2.09, "Vzz_1e21_V_per_m2": -18.0, "asymmetry": 0.77, "Vzz_axis": "towards a neighbouring Te"}}}, "ground_state": {"method": "r²SCAN+rVV10", "program": "dft", "energy_above_hull_meV_per_atom": 32, "magnetic_order": "none"}, "notes_on_the_results": {"notes": ["The parameters are for atoms at rest. Velocities are for the γ ray of 77.3 keV. The splitting has the sign of eQVzz, for the ground level's tabulated quadrupole moment Q of +547 mb (Stone, IAEA, INDC(NDS)-0833, 2021).", "At Au the isomer shift comes out as +1.24 mm/s.", "By Löwdin's projections in the DFT code, Au's d orbitals hold 9.67 electrons, and dxy + dx²−y² − (dxz + dyz)/2 − dz² is +0.03, with z along the axis of Vzz. These counts move charge from anions to cations, so they compare only between sites with like neighbours, and to about 0.03 electron. A positive imbalance makes Vzz more positive, but uneven p orbitals, which aren't counted, often outweigh it.", "The isomer shift is against a source in Pt, from the density at the nucleus by a straight line that is fitted to the measured shifts of 12 sites. It misses those by nearly a fifth of their range, so the shift isn't given as a value.", "The remaining notes are on the crystal's structure and ground state.", "Spin–orbit coupling takes the ground state's density of states at the Fermi level from 0.23 to 0.39 per eV per atom."]}, "run_times": {"this_property": ["r²SCAN+rVV10 single point with electric field gradients (14 atoms, 490 k-points): 1.9 min on 16 vCPUs (Intel Xeon).", "r²SCAN+rVV10 single point with electric field gradients on a coarser k-mesh as a check (14 atoms, 216 k-points): 3.0 min on 4 vCPUs (Intel Xeon).", "r²SCAN+rVV10 single point (14 atoms, 216 k-points): 88 s on 16 vCPUs (Intel Xeon).", "Together these used 66 vCPU-minutes."]}}